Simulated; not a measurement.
{"formula": "Mg3V4(PO4)6", "space_group": "P-1", "property": "relaxed structure and formation energy", "method": {"name": "r²SCAN+U (U = 1 eV on V)", "program": "dft", "known_error": "On oxides and halides with a U in our tests, it missed measured formation enthalpies by 0.03 eV per atom and volumes by 1% on average. Its competing phases and elements may have used one too. Put on one zero, their energies agreed within 0.13 meV per atom in nine of ten, but about one magnetic run in fifty ended in another state."}, "notes": ["A learned potential took the relaxation's first steps, and DFT finished it. No distortion of lower symmetry was looked for, except any that an order of spins or orbitals brings, so the crystal may be unstable against one.", "The hull is built from a list of measured and predicted phases of these elements, in the same method. Most of those were relaxed by a learned potential and then loosely by DFT, which in a few left the potential's cell as it was.", "The energies of the metals with a U, and of O₂, F₂ and Cl₂, each have a shift that is fitted to measured formation enthalpies.", "A label such as Mg1 counts that element's sites, in the structure's order.", "The formation energy is relative to hcp Mg, V's fitted energy, black P (measured enthalpies usually start from red P or else from white P, which lies higher) and O₂'s fitted energy.", "Our list of phases has no other structure of this formula, so none was compared.", "The relaxed crystal is itself among the listed phases, one from the Materials Project.", "Its gap is called direct or indirect in the zone of the magnetic cell, which is twice as large as the crystal's primitive cell and folds its bands.", "In our tests on oxides, the gap in r²SCAN with a U missed measured ones by 0.5 eV on average, and was about as often too wide as too narrow.", "r²SCAN+U can choose the wrong magnetic order, or give one to a crystal that really has none."], "caution": "Some of these results are doubtful; see the notes after them.", "structure": {"cell": {"a": 6.347, "b": 7.905, "c": 9.33, "alpha": 105.43, "beta": 108.62, "gamma": 101.25}, "sites": [["Mg", "1a", 0, 0, 0], ["Mg", "2i", 0.2797, 0.8109, 0.2894], ["V", "2i", 0.0467, 0.7152, 0.5223], ["V", "2i", 0.3894, 0.4632, 0.1156], ["P", "2i", 0.0869, 0.5903, 0.8335], ["P", "2i", 0.2274, 0.1442, 0.7694], ["P", "2i", 0.3932, 0.2303, 0.3666], ["O", "2i", 0.0144, 0.1811, 0.66], ["O", "2i", 0.0623, 0.541, 0.654], ["O", "2i", 0.1036, 0.7849, 0.9139], ["O", "2i", 0.1238, 0.5427, 0.1636], ["O", "2i", 0.2131, 0.9441, 0.7078], ["O", "2i", 0.2286, 0.1998, 0.9427], ["O", "2i", 0.2438, 0.2797, 0.4609], ["O", "2i", 0.2683, 0.0377, 0.235], ["O", "2i", 0.3079, 0.5401, 0.9191], ["O", "2i", 0.3743, 0.7685, 0.5072], ["O", "2i", 0.4509, 0.3671, 0.2858], ["O", "2i", 0.4571, 0.2622, 0.771]], "relaxed_in": "r²SCAN+U (U = 1 eV on V)", "before_relaxation": {"source": "a calculated one from the Materials Project", "space_group": "P-1", "cell": {"a": 6.423, "b": 8.02, "c": 9.464, "alpha": 105.34, "beta": 108.79, "gamma": 101.07}, "sites": [["Mg", "1a", 0, 0, 0], ["Mg", "2i", 0.2784, 0.8097, 0.2892], ["V", "2i", 0.0474, 0.7173, 0.5238], ["V", "2i", 0.3882, 0.4615, 0.1163], ["P", "2i", 0.0869, 0.5898, 0.8332], ["P", "2i", 0.2288, 0.1456, 0.7699], ["P", "2i", 0.393, 0.2277, 0.3663], ["O", "2i", 0.0165, 0.1831, 0.6612], ["O", "2i", 0.0623, 0.5419, 0.6547], ["O", "2i", 0.1017, 0.7828, 0.9135], ["O", "2i", 0.1233, 0.5427, 0.1649], ["O", "2i", 0.2134, 0.9467, 0.7091], ["O", "2i", 0.2291, 0.1997, 0.942], ["O", "2i", 0.2458, 0.277, 0.4607], ["O", "2i", 0.2686, 0.0363, 0.2356], ["O", "2i", 0.3079, 0.5402, 0.9193], ["O", "2i", 0.3744, 0.7717, 0.5086], ["O", "2i", 0.4503, 0.3633, 0.286], ["O", "2i", 0.4577, 0.2622, 0.7718]]}}, "values": {"formation_energy_eV_per_atom": -2.71, "energy_above_hull_meV_per_atom": 0, "band_gap_eV": 1.69, "gap_is_direct": true, "least_direct_gap_eV": 1.69, "density_g_per_cm3": 3.45, "volume_Å3_per_atom": 11.0, "magnetic_order": "antiferromagnetic", "kind_of_order_is_decided_in_this_method": true, "net_moment_μB_per_formula_unit": 0.0, "dimensions_of_bonding": 3, "is_polar": false, "nearest_neighbours_Å": {"P–O": 1.49, "V–O": 1.9, "Mg–O": 1.99}, "neighbours": {"Mg1": "6 O (2 at 2.00, 2 at 2.21 and 2 at 2.22 Å) [MgO₆ octahedron, uneven bonds, angles 84 to 96°]", "Mg2": "5 O at 1.99 to 2.07 Å [distorted MgO₅ trigonal bipyramid]", "V1 and V2": "6 O at 1.90 to 2.10 Å [VO₆ octahedron, angles 77 to 105°]", "P1, P2 and P3": "4 O at 1.49 to 1.56 Å", "O1, O4, O6, O10 and O12": "1 P at 1.54 to 1.56 Å, 1 V at 2.02 to 2.10 Å and 1 Mg at 1.99 to 2.22 Å", "O2 and O9": "1 P at 1.56 Å and 2 V at 2.03 to 2.07 Å", "O3": "1 P at 1.49 Å and 1 Mg at 2.00 Å", "O5, O7 and O11": "1 P at 1.51 to 1.53 Å and 1 V at 1.90 to 1.95 Å (P–O–V 143 to 154°)", "O8": "1 P at 1.54 Å and 2 Mg at 2.00 and 2.21 Å"}, "shortest_distances_of_other_pairs_Å": {"V–V": 3.04, "Mg–V": 3.12, "Mg–Mg": 3.58}, "lowest_mixture_of_other_formulas": [{"formula": "VPO4", "space_group": "Cmcm", "share_of_atoms": 0.649, "formation_energy_eV_per_atom": -2.574, "structure_is_from": "the Materials Project"}, {"formula": "Mg3(PO4)2", "space_group": "P2_1/c", "share_of_atoms": 0.351, "formation_energy_eV_per_atom": -2.946, "structure_is_from": "the Materials Project"}], "energy_above_that_mixture_meV_per_atom": -5}, "notes_on_the_results": {"notes": ["Through its 6 O, Mg1 shares corners with 2 Mg (Mg–O–Mg 117°), 2 V and 6 P. Through its 5 O, Mg2 shares edges with 2 V, and corners with 1 Mg (Mg–O–Mg 117°) and 5 P. Through its 6 O, V1 shares edges with 1 Mg and 1 V, and corners with 6 P. Through its 6 O, V2 shares edges with 1 Mg and 1 V, and corners with 1 Mg and 6 P. Through its 4 O, P1 shares corners with 2 Mg and 5 V. Through its 4 O, P2 shares corners with 3 Mg and 4 V. Through its 4 O, P3 shares corners with 3 Mg and 3 V.", "Occupations of the d shells' natural orbitals, out of 1 for each spin, with U = 1 eV on V: V1, majority 0.99 × 2, 0.24, 0.19, 0.15 and minority 0.20, 0.18, 0.11, 0.06 × 2; V2, majority 0.99 × 2, 0.25, 0.20, 0.15 and minority 0.20, 0.18, 0.11, 0.07, 0.06.", "The electrons with a U may settle in several states, and this is the lowest that a search found in this cell."]}, "run_times": {"relaxation_and_ground_state": ["The learned potential PET-OMat, first guess at the structure, which DFT may not use (37 atoms): 16 s on 4 vCPUs (AMD EPYC).", "r²SCAN+U single point, 2 runs (37 atoms, spin-polarised): 2.1 min (36 k-points) and 5.6 min (96 k-points) on 4 vCPUs.", "r²SCAN+U single point, 2 runs (37 atoms, spin-polarised): 4 s (36 k-points) and 5 s (96 k-points) on one H100 GPU.", "r²SCAN+U single point, 44 runs: from 12 s (37 atoms, 36 k-points, light settings) to 91 s (74 atoms, 48 k-points, spin-polarised) on 16 vCPUs, summing to 22 min.", "r²SCAN+U search for the lowest filling of the orbitals (37 atoms, 8 k-points, spin-polarised, light settings): 4.6 min on 4 vCPUs (AMD EPYC 9R45).", "r²SCAN+U search for the lowest filling of the orbitals (74 atoms, 4 k-points, spin-polarised, light settings): 28 s on 16 vCPUs (AMD EPYC).", "r²SCAN+U relaxation, 3 runs (spin-polarised): from 41 s (37 atoms, 36 k-points, 6 steps) to 89 s (74 atoms, 12 k-points, 7 steps) on 16 vCPUs, summing to 3.5 min.", "r²SCAN+U single point with band energies, 2 runs (74 atoms, 48 k-points, spin-polarised): 2.7 min (bands at 61 k-points) and 3.2 min (bands at 67 k-points) on 16 vCPUs (AMD EPYC).", "Together these used 9.4 vCPU-hours and 9 s of an H100."]}}